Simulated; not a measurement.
{"film": "W", "face": "W(110)", "precursor": "WCl5", "co_reactants": ["N2H4"], "about": "A calculated cycle of thermal atomic layer deposition (ALD), in growth on one face of the film itself, so it says nothing of nucleation on another material. Its values are calculated, and use a measurement only where they say so. The precursor and the process may never have been tried, and volatility wasn't calculated. * marks an adsorbed species, (g) a gas and (s) a solid. Formulas show which atoms are joined, and no multiple bonds.", "caveat": "In rev-vdW-DF2's tests of this slab with Cl, CO and an adatom, a finer k-mesh than the energies' moved an energy of adsorption by up to 0.04 eV (2.1%), a wider cell (where the site was the same) by 0.010 eV (0.5%), and more held layers by 0.02 eV (0.8%), where the percentages are of those energies' mean size.", "series": ["Thermal ALD on W(110) with N2H4, in which the metal's precursor changes", "Thermal ALD on W(110) from WCl5, in which the co-reactant changes", "Thermal ALD from WCl5 and N2H4, in which the film or its face changes"], "conditions": "WCl5 at 10 Pa for 2 s, then N2H4 at 100 Pa for 10 s, each followed by 5 s in vacuum.", "method": {"slab": "The slab was cut from the crystal at rev-vdW-DF2's lattice (a = 3.172 Å), and is 6.7 Å thick, with its lowest 50% of atoms held.", "dft": "Plane-wave PAW DFT in our DFT code. Each adsorbed fragment and each step was calculated alone on a slab about 11 to 14 Å wide. Learned potentials proposed poses and paths, and rev-vdW-DF2 gave the structures and the adsorbates' harmonic vibrations. r²SCAN+rVV10, optB88-vdW and RPBE are single points on those. optB88-vdW is close kin to rev-vdW-DF2, so their agreement shows little. RPBE has no dispersion, and can leave a molecule unbound on those structures, which acts as a false barrier to its landing, so its kinetics means little for bulky precursors.", "network": "The steps were listed by rule: the loss of each ligand, the scissions of small fragments, chosen transfers of H and of ligands, and the ways to volatile products. A step outside that list may be faster. A metal complex or silane that any of our cycles doses is taken only in the pose in which it lands, even where a step makes it on the face. Some have a form that is lower by 0.2 to about 2 eV, so such a step can be far too slow.", "rates": "Harmonic transition-state theory, on the adsorbates' own modes less a saddle's lowest, with those under 50 cm⁻¹ raised to that, and ideal gases with their full entropy. There's no tunnelling, and equivalent paths count once. Diffusion and a molecule's landing in its adsorbed state are assumed to have no barrier. An atom joins or leaves a solid, with no barrier, as a bare adatom. On a flat face a lone one usually lies well above the solid, so the last ligand may leave more easily at a real step or island. A metal atom can also do so with one of the face's O, as at a kink, and in a further run with one halogen. Either can give etching, which may or may not be real. Where DFT's layers of a compound film's own elements, or of Al or Zn, gather into islands, atoms also pass straight between those and the solids, which can speed etching as well as growth, though a step's values are a lone adatom's. Other atoms first have to leave theirs.", "simulation": "Our own mean-field rate equations, with 15 sites a nm² and nothing fitted to measurements, ran from the clean face for up to 100 cycles. Residues can go on building up for thousands, so even a growth that isn't marked as still changing may later fall, or stop. By-products never return, one with a metal, Si or B but no C or H leaves no faster than its vapour pressure in that functional allows (where it isn't also a reactant, and the calculated solids and 100 Pa of O2 can make it up; RPBE's is often many powers of ten above the others', and can give false etching), and the face keeps its structure. In a cycle, residues stay on top and block the face, and a solid that their chemical potentials favour is only noted. The precursor was also run by itself, on the steps that all its cycles on this face share, and once more with its metal's carbides, nitrides, oxides and phosphides free to grow and one atomic layer of the film within reach. Any carbon of its own can also become graphite, with no barrier, in a third such run, and in no other. In those three its own O, and its N except on a nitride, are crowded as its other fragments are. No other solid has a surface of its own, so the model can miss the growth of an oxide that ends a real window. The cycles ended sooner only where they repeated exactly, or were very slow to integrate. Any others are marked as still changing if their deposit varied by over 5% plus 0.005 atoms a nm² in the last 30, unless they swing. A swing's mean can depend on the time steps. Bare foreign adatoms that are under 1e-20 a site name no solid, unless the face also holds islands of them, or bare carbon chains.", "crowding": "A fragment's binding weakens as in DFT's layers of it, or of one with the same two or more atoms other than H, and steeply beyond the densest, which a small cell can make too sharp for a large ligand. Any other, and NH3, is raised by the layer's spreading pressure times its van der Waals footprint, and if it's volatile by at most its binding. Any attraction in DFT's layers is left out, unless single atoms gather into islands. A gas with a calculated vapour pressure counts as volatile above 1e-4 Pa, a sharp switch that can itself start or stop the growth. Only this cycle's own layers lend their curves, so another cycle on this face may crowd the same fragment differently. A molecule that may lie on top of the layer takes almost no room, so one that evaporates slowly can pile up past a layer. A metal complex's saddle is raised as its reactants are, and any other by the mean of its two sides. There are no hydrogen bonds between unlike species, so NH3 and H2O are hindered too much. In 5678 of our rev-vdW-DF2 calculations of a fragment or a saddle in a layer of another, made after this rule was chosen, the mean rise was 0.52 eV, and 0.80 eV by this rule, whose mean error was 0.50 eV (77% of the rises' mean size). 40% of those layers were of O, CO, Cl or F, and 75% on pure metals. A full layer can jam, since a step's products need their whole size in it, which can give a false lack of growth. Growth can be very sensitive to those sizes: making one residue 7% smaller cut one cycle's a hundredfold, and giving fragments that differ only in H their own sizes, in place of one, moved some onsets by over 200 K, in several functionals alike. The model also assumes that H crowds only H, that bare metal atoms crowd only each other, that a co-reactant's own O, N, halogen, Si, B, Al or Zn species crowd only each other (but for O beside a halide or oxide precursor), and that all the rest crowd each other. In DFT's layers those groups do crowd each other. The assumption stands in for a real layer's defects and for reactions on top of it, so the groups' amounts can add up to more than a real face holds. One further run has a single group."}, "checks_against_measurements": ["This model missed our pass mark against published processes (70% of each outcome right, and temperatures within 50 K, better than guessing their median and 75% in order). So did an earlier version, whose cases guided its changes. It ran at its own doses, on flat faces, and is fitted to no case, but wasn't built blind to any. Growth counted, self-limited or not, at any temperature that the paper tried, unless one foreign solid stayed favoured. The figures are rev-vdW-DF2's. Its new cases are too few for a pass. Of 6 processes that grew the metal, it grew it in 3, but all of those are just old cases with one more dose. In 6 that grew an oxide or a nitride, it grew no metal, but nothing else either. For 7 precursors, its temperatures of decomposition were a mean 219 K from the published ones (42% of the absolute temperature; +162 K with its sign), or 120 K (23%; +40 K) if their carbon can become graphite, against 85 K for guessing their median. Many of the published ones are only upper bounds, and one is disputed. On the old cases, which are no test of the changes, it grew the metal in 19 of the 24 that did (RPBE in 4, and rev-vdW-DF2 in 2 if every adsorbate crowds every other), and wrongly in 3 of the 11 that didn't. It was off by 78 K (16%; +58 K) in 18 lowest reported temperatures of growth, against 47 K for guessing, and by 267 K (50%; +255 K) in 8 of decomposition, or 126 K (24%; +37 K) with graphite, against 86 K. Temperatures outside 50 to 650 °C count as those ends, and without graphite 9 of the 15 precursors didn't decompose below 650 °C. Most of the processes that grew the metal burn the ligands of Ru, Rh or Ir, and none confirms the model's growth from a chloride, or of a silicide or an aluminide.", "The model also missed our pass mark on published processes for Co, Cu, Ni, Pt, W and four nitrides, with no silicide or aluminide among them. They were listed beforehand, but the model was then changed after runs on closely related cycles, and a few weren't calculated. In rev-vdW-DF2 it grew the metal in 13 of 15 that did (7 if every adsorbate crowds every other, and 4 in RPBE), though two of those were only a Cu precursor's own decomposition. The count stayed at 13 until more of nitrogen's steps were added, which made it 14, but that came after these results had been seen, so the gain is no test. It grew the metal in just 2 of 12 more that had been set aside as poorer tests. It grew a conducting nitride in 2 of 10 that did, and only from 450 °C. Of 28 that gave an oxide, another nitride or nothing, it wrongly grew the conductor in 11 (4 with that crowding), and nothing in 14. With O₂ or O₃ as the only co-reactant, all 12 processes of Co, Cu, Ni and W really gave oxides, but it gave the metal in 7. It was off by a mean 122 K (23% of the absolute temperature; +89 K with its sign) in 11 lowest reported temperatures of growth, most of all on the nitrides, against 79 K for guessing their median. In 11 temperatures of decomposition, many only bounds and none on Cu or Ni, it was off by 264 K (51%; +264 K), or 135 K (26%; +84 K) with graphite, against 66 K. Those figures count as 650 °C the 2 that didn't grow below that, and the 7 that didn't decompose (1 with graphite).", "Against the tabulated enthalpies of 26 whole reactions of 12 precursors (halides, carbonyls and RuO₄), for each molecule of precursor, the mean absolute error was 1.57 eV (47% of the mean size) in rev-vdW-DF2, 1.59 (47%) in r²SCAN+rVV10, 1.94 (57%) in optB88-vdW and 1.76 (52%) in RPBE. Every one was too far uphill in every method, so the methods' spread doesn't show this error. VASP repeated three of them in all but RPBE, and was a further 0.05 to 0.36 eV uphill (2% to 13% of the error). In rev-vdW-DF2, 93 differences between them of over 0.3 eV (5.1 on average) were 15% off, and 95% had the right sign. So rev-vdW-DF2 missed our pass mark (0.5 eV and 15%). For 3 that burn two precursors' ligands, the mean absolute error was 5.53 eV (8.9% of the mean size) in rev-vdW-DF2, 4.46 (7.1%) in r²SCAN+rVV10, 5.67 (9.1%) in optB88-vdW and 4.88 (7.8%) in RPBE. So rev-vdW-DF2 missed our pass mark (the same).", "Against 15 barriers of small molecules on Ru, Rh, Ir and NiAl, derived from measurements (three are those of functionals that match molecular beams, one of them RPBE), the mean absolute error was 0.41 eV (46% of the mean size) in rev-vdW-DF2, 0.50 (55%) in r²SCAN+rVV10, 0.35 (39%) in optB88-vdW and 0.16 (18%) in RPBE. On average rev-vdW-DF2 put the 7 from the gas 0.56 eV (77%) too low, the 5 splittings on the surface 0.29 eV (31%) too low and the 3 recombinations 0.28 eV (22%) too high. In rev-vdW-DF2, 29 differences between them of over 0.2 eV (0.87 on average) were 58% off, and 86% had the right sign. So rev-vdW-DF2 missed our pass mark (0.2 eV and 25%, with differences under 50% off and 85% right in sign). RPBE met it. Trends between faces are barely tested. No measured case had a halogen, a precursor or a large ligand, or was on Mo or a silicide.", "Against 9 binding energies of H, O and small molecules on Ru, Rh and Ir, derived from measurements, the mean absolute error was 0.33 eV (29% of the mean size) in rev-vdW-DF2, 0.49 (43%) in r²SCAN+rVV10, 0.33 (29%) in optB88-vdW and 0.29 (25%) in RPBE. In rev-vdW-DF2, all of them were too strong. RPBE's error is mostly that of NH₃ and two alkanes, which it binds too weakly or not at all. In rev-vdW-DF2, 7 differences between them of over 0.2 eV (0.61 on average) were 25% off, and 100% had the right sign. So rev-vdW-DF2 missed our pass mark (0.2 eV and 25%, with differences under 50% off and 85% right in sign). Trends between faces are barely tested. No measured case had a halogen, a precursor or a large ligand, or was on Mo or a compound."], "this_network": {"fragments": 21, "steps": {"with a saddle": 26, "with an estimated top": 4, "dropped, since a fragment of theirs falls apart by itself": 1}, "layers": 6}, "how_steps_are_given": "Each functional's list is the reaction energy and the barrier (electronic, in eV), and log10 of the rate constant per second at 200, 300 and 400 °C. All are for the bare face, and count from reactants that lie apart, so crowding changes them. A rate is the constant times each reactant's coverage, and a landing's is for one site at its dose's pressure. The bonds and the prefactor are rev-vdW-DF2's, and the prefactor goes with the electronic barrier at 300 °C. The lists of fastest steps rank only scissions, chosen transfers and desorption, and not additions or most other reverse steps, which may be faster.", "cycle": {"simulation": "rev-vdW-DF2's at 450 °C", "outcome": "self-limited growth", "its last cycle's balance for each W atom, to two figures, without traces but with side reactions, which an endless supply of gas can make huge": "70 WCl5(g) + 1300 N2H4(g) → W(s) + 69 WCl4(g) + 32 Cl2(g) + 2600 H2(g) + 1300 N2(g) + 9.7 HCl(g)", "doubt": "For its gases to leave at 450 °C, the model's crowding has to weaken their binding: WCl4's by at least 2.6 eV and Cl2's by at least 3.2 eV. On a real face they may stay, or react in another way.", "route": "One closed route along that cycle's net flows, for one unit of W. Others run beside it, so its net reaction needn't be the balance.", "net": {"reaction": "WCl5(g) + 5/4 N2H4(g) → W(s) + 5/4 N2(g) + 5 HCl(g)", "electronic energy, and free energy at 200, 300 and 400 °C with each gas at 1 bar, in eV": {"rev-vdW-DF2": [0.44, -2.65, -3.17, -3.69], "r²SCAN+rVV10": [0.68, -2.41, -2.92, -3.45], "optB88-vdW": [0.65, -2.44, -2.95, -3.48], "RPBE": [0.03, -3.06, -3.58, -4.1]}, "agreement": "The functionals agree on the sign at 300 °C, where they differ by up to 0.66 eV, or 21% of its mean size.", "by_other_methods": {"about": "Enthalpy at 298 K, partly from measurement. The gases and the solid's free atoms are in each method, in Gaussians, with rev-vdW-DF2's vibrations. The atoms condense by their elements' measured enthalpies of sublimation (CRC Handbook, 2000), and a compound forms from its elements in rev-vdW-DF2. It has no spin–orbit coupling, whose lowering of a heavy atom would put deposition further downhill. No rate or simulation uses it. Against the tabulated enthalpies of 12 reductions of gaseous halides and oxides by H₂, the mean absolute error was 0.46 eV (20% of the mean size) in ωB97M-V, 0.55 (23%) in ωB97M(2) and 0.35 (15%) in CCSD(T). So ωB97M-V missed our pass mark (0.5 eV and 15%). On the 26 reactions by which the slabs' methods were checked, the mean absolute error was 0.72 eV (21% of the mean size) in ωB97M-V, 0.85 (25%) in ωB97M(2) and 0.32 (9.4%) in CCSD(T). On the 3 that burn ligands, the mean absolute error was 1.68 eV (2.7% of the mean size) in ωB97M-V, 1.68 (2.7%) in ωB97M(2) and 0.32 (2.1%) in CCSD(T) (on the 1 that gave a value). No scored case had Rh or Ir.", "enthalpy_at_25_°C_eV": {"CCSD(T)": -1.37, "ωB97M-V": -1.22, "ωB97M(2)": -0.93}}}, "doses": [{"dose": "WCl5", "sum": "WCl5(g) → W(s) + 5 Cl*", "steps": [{"step": "WCl5(g) → WCl5*", "rev-vdW-DF2": [-5.7, 0.0, 3.6, 3.6, 3.6], "r²SCAN+rVV10": [-6.14, 0.0, 3.6, 3.6, 3.6], "optB88-vdW": [-5.54, 0.0, 3.6, 3.6, 3.6], "RPBE": [-3.6, 0.0, 3.6, 3.6, 3.6]}, {"step": "WCl5* → WCl4* + Cl*, with no saddle by assumption", "note": "Many starts of WCl5* fell apart as they relaxed on the learned potential PET-MAD, so the simulation lets it split and rejoin with no saddle, beside any path that has one. DFT didn't test that.", "reaction_energy_eV": {"rev-vdW-DF2": -0.87, "r²SCAN+rVV10": -0.96, "optB88-vdW": -0.84, "RPBE": -0.74}}, {"step": "WCl4* → WCl3* + Cl*", "note": "In DFT further bonds parted beyond its top.", "rev-vdW-DF2": [-0.52, 0.02, 12.6, 12.6, 12.6], "r²SCAN+rVV10": [-0.58, 0.0, 12.8, 12.8, 12.8], "optB88-vdW": [-0.53, 0.03, 12.5, 12.5, 12.6], "RPBE": [-0.84, 0.07, 12.1, 12.2, 12.3], "bonds_at_the_saddle": "W–Cl 2.79 Å", "log10_prefactor": 12.8}, {"step": "WCl3* → WCl2* + Cl*", "rev-vdW-DF2": [-0.89, 0.41, 8.5, 9.3, 9.8], "r²SCAN+rVV10": [-1.0, 0.43, 8.3, 9.1, 9.6], "optB88-vdW": [-0.84, 0.41, 8.5, 9.3, 9.8], "RPBE": [-0.68, 0.56, 6.9, 7.9, 8.6], "bonds_at_the_saddle": "W–Cl 2.46 Å", "log10_prefactor": 12.8}, {"step": "WCl2* → WCl* + Cl*", "rev-vdW-DF2": [0.08, 0.74, 5.3, 6.7, 7.7], "r²SCAN+rVV10": [-0.05, 0.8, 4.7, 6.2, 7.3], "optB88-vdW": [0.09, 0.75, 5.3, 6.7, 7.7], "RPBE": [-0.1, 0.79, 4.8, 6.3, 7.3], "bonds_at_the_saddle": "W–Cl 3.09 Å", "log10_prefactor": 13.2}, {"step": "WCl* → W* + Cl*", "rev-vdW-DF2": [-0.03, 0.47, 7.5, 8.4, 9.0], "r²SCAN+rVV10": [-0.03, 0.55, 6.6, 7.6, 8.3], "optB88-vdW": [0.03, 0.49, 7.3, 8.2, 8.8], "RPBE": [0.32, 0.77, 4.3, 5.7, 6.7], "bonds_at_the_saddle": "W–Cl 2.92 Å", "log10_prefactor": 12.5}, {"step": "W* → W(s)", "reaction_energy_eV": {"rev-vdW-DF2": -1.3, "r²SCAN+rVV10": -1.36, "optB88-vdW": -1.22, "RPBE": -1.2}}]}, {"dose": "N2H4", "sum": "5/4 N2H4(g) + 5 Cl* → 5/4 N2(g) + 5 HCl(g)", "steps": [{"step": "N2H4(g) → N2H4*", "times": "5/4", "rev-vdW-DF2": [-1.85, 0.0, 5.2, 5.1, 5.1], "r²SCAN+rVV10": [-2.04, 0.0, 5.2, 5.1, 5.1], "optB88-vdW": [-1.8, 0.0, 5.2, 5.1, 5.1], "RPBE": [-1.03, 0.0, 5.2, 5.1, 5.1]}, {"step": "N2H4* → NH2NH* + H*", "times": "5/4", "rev-vdW-DF2": [-1.33, 0.58, 8.9, 9.6, 10.2], "r²SCAN+rVV10": [-1.48, 0.61, 8.6, 10.0], "optB88-vdW": [-1.3, 0.62, 8.4, 9.3, 9.9], "RPBE": [-1.22, 0.62, 8.4, 9.3, 9.9], "bonds_at_the_saddle": "N–H 1.39 Å", "log10_prefactor": 14.8}, {"step": "NH2NH* → NH2* + NH*", "times": "5/4", "rev-vdW-DF2": [-2.41, 0.39, 10.3, 10.9, 11.3], "r²SCAN+rVV10": [-2.59, 0.45, 9.6, 10.3, 10.8], "optB88-vdW": [-2.43, 0.35, 10.7, 11.2, 11.6], "RPBE": [-2.35, 0.38, 10.3, 10.9, 11.4], "bonds_at_the_saddle": "N–N 1.87 Å", "log10_prefactor": 14.3}, {"step": "NH2* → NH* + H*", "times": "5/4", "rev-vdW-DF2": [-0.98, 0.58, 9.0, 9.8, 10.3], "r²SCAN+rVV10": [-1.17, 0.51, 9.7, 10.3, 10.8], "optB88-vdW": [-0.92, 0.66, 8.1, 9.0, 9.7], "RPBE": [-0.89, 0.66, 8.2, 9.1, 9.7], "bonds_at_the_saddle": "N–H 1.23 Å", "log10_prefactor": 14.8}, {"step": "NH* → H* + N*", "times": "5/2", "rev-vdW-DF2": [-0.22, 1.24, 1.7, 3.7, 5.2], "r²SCAN+rVV10": [-0.34, 1.28, 1.3, 3.4, 4.9], "optB88-vdW": [-0.2, 1.29, 1.2, 3.3, 4.8], "RPBE": [-0.24, 1.24, 1.7, 3.7, 5.2], "bonds_at_the_saddle": "N–H 1.36 Å", "log10_prefactor": 14.7}, {"step": "Cl* + H* → HCl*", "times": "5", "rev-vdW-DF2": [2.37, 2.38, -10.8, -6.2, -2.9], "r²SCAN+rVV10": [2.64, 2.66, -13.6, -8.5, -4.9], "optB88-vdW": [2.33, -10.2, -5.7, -2.5], "RPBE": [2.18, 2.19, -8.7, -4.5, -1.5], "bonds_at_the_saddle": "Cl–H 1.32 Å", "log10_prefactor": 14.8}, {"step": "HCl* → HCl(g)", "times": "5", "rev-vdW-DF2": [0.34, 0.34, 10.9, 11.4, 11.7], "r²SCAN+rVV10": [0.43, 0.43, 10.0, 10.6, 11.1], "optB88-vdW": [0.35, 0.35, 10.8, 11.3, 11.6], "RPBE": [-0.07, 0.0, 13.0, 13.1, 13.1], "log10_prefactor": 14.4}, {"step": "2 N* → N2*", "times": "5/4", "rev-vdW-DF2": [2.17, 2.52, -13.3, -8.6, -5.3], "r²SCAN+rVV10": [2.31, 2.74, -15.6, -10.6, -7.0], "optB88-vdW": [2.24, 2.54, -13.4, -8.8, -5.5], "RPBE": [2.15, 2.49, -12.9, -8.3, -5.1], "bonds_at_the_saddle": "N–N 1.79 Å", "log10_prefactor": 13.5}, {"step": "N2* → N2(g)", "times": "5/4", "rev-vdW-DF2": [1.7, 1.7, -1.6, 1.5, 3.6], "r²SCAN+rVV10": [2.02, 2.02, -5.1, -1.4, 1.2], "optB88-vdW": [1.55, 1.55, 0.0, 2.8, 4.8], "RPBE": [0.9, 0.9, 6.9, 8.5, 9.7], "log10_prefactor": 16.4}]}]}, "competing_reactions": {"fastest_steps_of_each_reactant_and_ligand": {"WCl5*": [{"step": "WCl5* → WCl4* + Cl*, with no saddle by assumption", "values": "as above"}, {"step": "WCl5* → WCl4* + Cl*", "rev-vdW-DF2": [-0.87, 0.1, 11.7, 11.9, 12.0], "r²SCAN+rVV10": [-0.96, 0.07, 12.1, 12.2, 12.3], "optB88-vdW": [-0.84, 0.11, 11.6, 11.8, 12.0], "RPBE": [-0.74, 0.13, 11.4, 11.6, 11.8], "bonds_at_the_saddle": "W–Cl 2.78 Å", "log10_prefactor": 12.8}, {"step": "WCl5* + H* → WCl4* + HCl*", "note": "Its top isn't a converged saddle, but is held where a learned potential's was.", "rev-vdW-DF2": [1.51, -5.0], "r²SCAN+rVV10": [1.68, 2.44, -10.7, -6.0, -2.8], "optB88-vdW": [1.48, 2.29, -9.0, -4.7, -1.6], "RPBE": [1.44, 2.26, -8.7, -4.4, -1.4], "log10_prefactor": 15.4}, {"step": "WCl5* → WCl5(g)", "rev-vdW-DF2": [5.7, 5.7, -41.7, -31.3, -24.0], "r²SCAN+rVV10": [6.14, 6.14, -46.4, -35.2, -27.3], "optB88-vdW": [5.54, 5.54, -40.0, -29.9, -22.8], "RPBE": [3.6, 3.6, -19.3, -12.8, -8.3], "log10_prefactor": 18.8}], "N2H4*": [{"step": "N2H4* → 2 NH2*", "rev-vdW-DF2": [-2.76, 0.25, 11.4, 11.7, 12.0], "r²SCAN+rVV10": [-2.91, 0.36, 10.2, 10.8, 11.2], "optB88-vdW": [-2.8, 0.21, 11.8, 12.1, 12.3], "RPBE": [-2.68, 0.26, 11.3, 11.7, 12.0], "bonds_at_the_saddle": "N–N 1.78 Å", "log10_prefactor": 13.9}, {"step": "N2H4* → NH2NH* + H*", "values": "as above"}, {"step": "N2H4* → N2H4(g)", "rev-vdW-DF2": [1.85, 1.85, -1.6, 1.6, 3.9], "r²SCAN+rVV10": [2.04, 2.04, -3.6, 0.0, 2.5], "optB88-vdW": [1.8, 1.8, -1.1, 2.0, 4.2], "RPBE": [1.03, 1.03, 7.1, 8.8, 10.0], "log10_prefactor": 17.9}]}, "the_precursor_alone": {"about": "One dose and purge of the precursor on the clean face at 400 °C, in rev-vdW-DF2's simulation.", "gases_given_off_less_taken_up_per_nm2": {"WCl5(g)": -5.9, "WCl4(g)": 4.0, "Cl2(g)": 1.4}, "left_on_each_nm2": {"Cl*": 10}, "doubt": "For its gases to leave at 400 °C, the model's crowding has to weaken their binding: WCl4's by at least 2.8 eV and Cl2's by at least 3.4 eV. On a real face they may stay, or react in another way.", "one_of_its_routes": "WCl5(g) → WCl4(g) + Cl*", "steps": [{"step": "WCl5(g) → WCl5*", "values": "as above"}, {"step": "WCl5* → WCl4* + Cl*, with no saddle by assumption", "values": "as above"}, {"step": "WCl4* → WCl4(g)", "rev-vdW-DF2": [5.45, 5.45, -38.6, -28.6, -21.7], "r²SCAN+rVV10": [5.6, 5.6, -40.1, -29.9, -22.8], "optB88-vdW": [5.3, 5.3, -36.9, -27.3, -20.5], "RPBE": [3.36, 3.36, -16.3, -10.2, -6.0], "log10_prefactor": 19.3}]}, "by_thermodynamics": {"about": "Each reactant's most favourable overall reaction by itself or with the film, whatever its rate, among the calculated solids and this network's gases, by rev-vdW-DF2's free energy at 300 °C.", "WCl5": "none", "N2H4": {"reaction": "4 W(s) + N2H4(g) → 2 W2N(s) + 2 H2(g)", "electronic energy, and free energy at 200, 300 and 400 °C with each gas at 1 bar, in eV": {"rev-vdW-DF2": [-1.82, -2.67, -2.75, -2.83], "r²SCAN+rVV10": [-1.61, -2.46, -2.54, -2.63], "optB88-vdW": [-1.96, -2.81, -2.89, -2.97], "RPBE": [-0.59, -1.44, -1.52, -1.6]}, "agreement": "The functionals agree on the sign at 300 °C, where they differ by up to 1.37 eV, or 56% of its mean size."}}, "decomposition_in_the_gas": {"method": "Single points in Gaussian bases in our DFT code, on PBE0-D3(BJ) structures, for the single steps that a search with the learned potential OrbMol-v2 found likeliest. Saddles have transition-state theory's rates, and bonds that break without one a ceiling, from rejoining at every collision. The rates are for 10 Pa of the vapour in 100 Pa of N2, and are forward ones alone, so less is lost where the products rejoin. Surfaces, chains and routes of several steps aren't counted, and can be far faster. Against 5 measured rates of silanes' and aluminium alkyls' eliminations at high pressure, the rates were off by a mean factor of 18.1 in ωB97M-V, 19.8 in PBE0-D3(BJ) and 86.0 in r²SCAN-D4. As free-energy barriers, in ωB97M-V, 8 differences between them of over 0.2 eV (0.68 on average) were 29% off, and 100% had the right sign. So ωB97M-V missed our pass mark (tenfold, with differences under 50% off and 85% right in sign). No transition metal's rate was checked, nor the slowing at low pressure. These rates aren't in the simulation.", "WCl5": {"fastest_at_400_°C": "WCl5 → WCl4 + Cl", "log10 of a ceiling on the calculated channels' forward rate per second at 200, 300 and 400 °C": {"ωB97M-V": [-11.3, -6.5, -3.4], "PBE0-D3(BJ)": [-12.7, -7.7, -4.2], "r²SCAN-D4": [-14.1, -8.8, -5.2], "ωB97M(2)": [-12.9, -7.8, -4.4], "CCSD(T)": [-11.7, -6.9, -3.6]}}, "N2H4": {"fastest_at_400_°C": "N2H4 → 2 NH2", "doubts": ["The total lacks N2H4 → NHNH + H2, which has no rate but may be faster."], "log10 of a ceiling on the calculated channels' forward rate per second at 200, 300 and 400 °C": {"ωB97M-V": [-16.7, -11.6, -8.0], "PBE0-D3(BJ)": [-16.1, -11.1, -7.6], "r²SCAN-D4": [-13.5, -9.0, -5.9], "ωB97M(2)": [-16.8, -11.7, -8.1], "CCSD(T)": [-15.6, -10.7, -7.3]}}}}, "simulated_growth": {"about": "Simulated every 25 °C. Growth is the metal's atoms a nm² in the last cycle, and counts from 0.15. It's unlimited, as in chemical vapour deposition, if it's over 30 or if a dose of the precursor by itself still deposits over a quarter as much after 200 to 1,900 s of it, on the shared steps, which lack any traps or routes that this cycle's add. That deposit may then still be changing, by tenfold or more. What one reactant deposits otherwise is named at about that share, and etching is a net loss of the metal. Such rates assume an endless supply of gas. Self-limited growth needn't be saturated, since the cycle may clear the residues that stop a reactant by itself. A window is where growth is self-limited, the metal's share of the deposit is within 9 at.% of the film's, the precursor doesn't go on depositing with its residues, and no foreign solid is named. One is named only if it's favoured at the end of every dose (in unlimited growth, of the precursor's), among the elements and the incomplete set of compounds, nearly all binary, that were calculated. The face also has to hold over one atom a nm² of each of its foreign elements, even if only in whole ligands, so a solid may be favoured within a window too. Of several, the one that gains most for each of its atoms is named, though another may be more stable. All four functionals put every checked deposition from a halide, a carbonyl or RuO4 too far uphill, by about half of its enthalpy's mean size, so a lack of growth, or etching, may be false even where they agree.", "doubt": "WCl4 leaves as fast as its vapour pressure in the model allows at 125 °C in rev-vdW-DF2; 75 °C in r²SCAN+rVV10; 150 °C in optB88-vdW. That rate is an upper bound, and the pressure can be several powers of ten off, so any etching, onset or end of growth there is unsure. Up to 400 °C the film is etched as WCl4 in only some functionals (375 to 400 °C in RPBE), so that may be their error. Near or below the simulated amounts of NH* and N*, DFT's layers rebuild the face or react, so their saturation is unsure, and a real face may go on reacting.", "rev-vdW-DF2": {"outcomes": {"50 to 125 °C": "no growth of W, with solid W2N favoured", "150 to 175 °C": "no growth of W, with solid WCl4 favoured", "200 °C": "no growth of W, with solid WCl3 favoured", "225 to 325 °C": "no growth of W, with solid W2N favoured", "350 to 425 °C": "no growth of W", "450 to 650 °C": "self-limited growth"}, "°C": [100, 150, 200, 250, 300, 350, 400], "W in a cycle": [0, 0, 0, 0, 0, 0, 0.0083], "W from the precursor alone": [0, 0, 0, 0, 0, 0, 0], "at_400_°C_where_the_cycles_give_no_growth": {"left_on_each_nm2": {"Cl*": 9.6, "N*": 8.2}, "most_limiting_step": "Cl* + H* → HCl*, in the dose and purge of N2H4. Its barrier on the bare face is 2.38 eV. Made ten times faster both ways, it raises the growth a few cycles later from 0.0083 to 0.12, the most of 23 tried that pile up no residue. Over the last 20 of 200 more cycles the mean growth is 0.12 with that haste, and 0.0083 without."}}, "r²SCAN+rVV10": {"outcomes": {"50 to 100 °C": "no growth of W, with solid W2N favoured", "125 to 150 °C": "no growth of W, with solid WCl3 favoured", "175 °C": "no growth of W, with solid WCl4 favoured", "200 to 225 °C": "no growth of W, with solid WCl3 favoured", "250 °C": "no growth of W, with solid WCl2 favoured", "275 to 350 °C": "no growth of W, with solid W2N favoured", "375 to 475 °C": "no growth of W", "500 to 650 °C": "self-limited growth"}, "°C": [100, 150, 200, 250, 300, 350, 400], "W in a cycle": [0, 0, 0, 0, 0, 0, 0], "W from the precursor alone": [0, 0, 0, 0, 0, 0, 0], "at_400_°C_where_the_cycles_give_no_growth": {"left_on_each_nm2": {"Cl*": 10, "N*": 9.9}, "most_limiting_step": "Cl* + H* → HCl*, in the dose and purge of N2H4. Its barrier on the bare face is 2.66 eV. Made ten times faster both ways, it raises the growth a few cycles later from -0.00014 to 0.0046, the most of 24 tried that pile up no residue. Over the last 20 of 200 more cycles the mean growth is 0.0046 with that haste, and -0.00014 without."}}, "optB88-vdW": {"outcomes": {"50 to 175 °C": "no growth of W, with solid W2N favoured", "200 °C": "no growth of W, with solid WCl3 favoured", "225 to 325 °C": "no growth of W, with solid W2N favoured", "350 to 500 °C": "no growth of W", "525 to 600 °C": "self-limited growth", "625 °C": "no growth of W", "650 °C": "etching"}, "°C": [100, 150, 200, 250, 300, 350, 400], "W in a cycle": [0, 0, 0, 0, 0, 0, 0], "W from the precursor alone": [0.0057, 0.015, 0, 0, 0, 0, 0], "at_400_°C_where_the_cycles_give_no_growth": {"left_on_each_nm2": {"Cl*": 9.5, "N*": 8.2}, "most_limiting_step": "Cl* + H* → HCl*, in the dose and purge of N2H4. Its barrier on the bare face is 2.33 eV. Made ten times faster both ways, it raises the growth a few cycles later from -0.003 to 0.056, the most of 25 tried that pile up no residue. Over the last 20 of 200 more cycles the mean growth is 0.056 with that haste, and -0.003 without."}}, "RPBE": {"outcomes": {"50 to 350 °C": "no growth of W", "375 to 650 °C": "etching"}, "°C": [100, 150, 200, 250, 300, 350, 400], "W in a cycle": [0, 0, 0, 0, 0, -0.11, -0.43], "W from the precursor alone": [0, 0, 0, 0, 0, -0.014, -0.4], "at_350_°C_where_the_cycles_give_no_growth": {"left_on_each_nm2": {"Cl*": 8.5, "N*": 8.1}}}, "rev-vdW-DF2, if every adsorbate crowds every other": {"50 to 125 °C": "no growth of W", "150 to 175 °C": "no growth of W, with solid WCl4 favoured", "200 to 275 °C": "no growth of W, with solid WCl3 favoured", "300 to 450 °C": "no growth of W", "475 to 550 °C": "self-limited growth", "575 to 625 °C": "no growth of W", "650 °C": "etching"}, "rev-vdW-DF2, if a metal atom can join or leave the film with one halogen, as at a kink": {"50 to 125 °C": "no growth of W, with solid W2N favoured", "150 to 175 °C": "no growth of W, with solid WCl4 favoured", "200 °C": "no growth of W, with solid WCl3 favoured", "225 to 325 °C": "no growth of W, with solid W2N favoured", "350 to 400 °C": "no growth of W", "425 to 600 °C": "self-limited growth", "625 to 650 °C": "etching"}}, "one_simulated_cycle": {"about": "Cycle 4 of rev-vdW-DF2's simulation at 450 °C, on each nm². Only the largest amounts are given.", "doses": [{"dose": "WCl5", "gases_given_off_less_taken_up": {"WCl5(g)": -13, "WCl4(g)": 13, "Cl2(g)": 6.1, "N2(g)": 0.089, "Cl(g)": 0.0078}, "left_after_its_purge": {"Cl*": 10, "N*": 7.3}}, {"dose": "N2H4", "gases_given_off_less_taken_up": {"H2(g)": 490, "N2H4(g)": -250, "N2(g)": 250, "HCl(g)": 1.8}, "left_after_its_purge": {"Cl*": 8.7, "N*": 7.4}}]}, "simulated_window_up_to_400_°C": {"rev-vdW-DF2": "none", "r²SCAN+rVV10": "none", "optB88-vdW": "none", "RPBE": "none", "agreement": "No functional has one.", "rev-vdW-DF2, if every adsorbate crowds every other": "none", "rev-vdW-DF2, if a metal atom can join or leave the film with one halogen, as at a kink": "none", "solids_within_a_cycle": "At 450 °C rev-vdW-DF2 favours solid WCl3 after WCl5, by 0.05 eV an atom; and W2N after N2H4, by 0.03 eV an atom. The model keeps such atoms on top, for another dose to remove, so a real film may be less pure, or that solid."}}